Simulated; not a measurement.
{"material": "amorphous SiO₂/largely crystalline HfO₂ with an oxide layer of 75% Y and 25% Gd", "family": "dipole layers between amorphous silica and largely crystalline hafnia", "design": {"dopant": "Y", "codopant": "Gd", "share": 25}, "added_cations_1e14_per_cm2": {"Gd": 1.81, "Y": 5.44}, "method": "Learned potentials made this structure. NEP89 quenched the two films, and PET-MAD relaxed them, and then, with every mass set to 25 u, melted the middle of the stack at 5000 K, held it at 3200 K for 4.5 ps, cooled it to 1400 K in 9 ps and then to 100 K, and relaxed it. r²SCAN in VASP at 420 eV (PAW, Γ point, dipole correction) then relaxed it for up to 12 steps, towards 0.12 eV/Å. Atoms tagged 0 stayed where the potentials put them, and those tagged 2 moved as one body. A threshold shift is the vacuum step of a blank, which is the same stack with a layer of HfO₂, less this stack's. The learned potential is poor for open 4f shells, so it melted Y in place of Gd, and only the DFT relaxation tells the two apart. There Gd is trivalent, with its 4f electrons held in the core, so their levels are left out of the gap. Our DFT code has no PAW file of Eu, Gd or Yb with 4f in the core, so VASP calculated these cells. The undoped ones are our DFT code's.", "check_against_measurements": "This method missed its check: for six elements, differences between mean shifts were 0.32 V off, where 0.25 was allowed and predicting no change gives 0.44. That supports a large change's direction, and not its size. The other quantities are unchecked. Measured with Gd alone, in other stacks: about −0.35 V from a cap of unknown dose, though +0.11 V without the gate's silicon overlayer (Caraveo-Frescas et al., Applied Physics Letters, 2012). Measured with Y alone, in other stacks: −0.14 V for 0.1 nm of its oxide, and −0.22 V for 0.7 nm (Zheng et al., IEEE Transactions on Electron Devices, 2022).", "limits": "There is no silicon channel, gate metal or fixed charge, and the layer was put at the interface by hand. The potentials have no explicit long-range electrostatics. PET-MAD's energies favour large dipoles more than r²SCAN's do, so it probably exaggerates differences between layers. The slab's free faces can set its gap. The melt's height is fixed by an assumed volume for each oxide, which the added thickness mostly repeats.", "note": "This is one small glass. Its step scatters from glass to glass by 0.6 to 1.2 V, depending on the layer, so only the mean of many is a prediction. A state's shares are of its weight inside VASP's PAW spheres, and another division would give other shares.", "zero_of_the_shifts": "The blank only adds HfO₂ to HfO₂, which should shift nothing, yet its vacuum step lies 0.26 ± 0.05 V from that of the stack with no layer, for an unknown cause. So the zero of these shifts is unsure by about that much, and those from the blank were mostly more negative than the measured ones.", "threshold_shift_of_all_cells_V": {"mean": -0.417, "standard_error": 0.066, "cells": 128, "mean_from_the_stack_with_no_layer": -0.152}, "r2SCAN": {"vacuum_step_hafnia_less_silica_eV": -0.136, "slab_gap_eV": 4.286, "highest_filled_state_shares": {"O": 0.94, "Si": 0.0, "Hf": 0.06, "Y": 0.0, "Gd": 0.0}, "lowest_empty_state_shares": {"O": 0.43, "Si": 0.21, "Hf": 0.02, "Y": 0.23, "Gd": 0.12}, "threshold_shift_V": -1.705, "largest_force_left_eV_per_angstrom": 0.45, "dopants": {"Gd": {"effective_coordination_number": 4.51, "oxygen_bond_angstrom": 2.257, "share_of_its_oxygens_on_Si": 0.91, "share_of_its_oxygens_on_Hf": 0.09}, "Y": {"effective_coordination_number": 5.42, "oxygen_bond_angstrom": 2.261, "share_of_its_oxygens_on_Si": 0.6, "share_of_its_oxygens_on_Hf": 0.5}}, "Si_O_Si_bridges": 38, "oxygens_on_one_Si": 20, "O_O_bonds": 0}, "structure_from_the_learned_potentials": {"cell_angstrom": [10.5, 10.5, 30.0], "elements": "O Si O Si O O Si Si O Si O Si O O O O Si O O O O Si Si O O O Si O O O O O Si O O O O Si O O O O Si O O Si Si Si O O O Si O O Si O O O O O O Si Si O O O O O Si Si Si Si O Hf O O Hf O O O Hf Hf O O O Hf O Hf O Hf O O Hf O O O O Hf O O O O O Hf Hf O O Hf Hf O O Hf Hf O Hf O O Hf O O O O O O O O Hf O Hf O Hf O O O O O O Hf O O O Hf Hf Hf O O O Y Gd Gd O O Y O Y O O O Y O Y O O Y", "tags": "00111000011111000101011110011001010101110110101111110011011000000000001111222222211212111121222212111111212122222222212111122221112212121111211111111111111111111111", "positions_angstrom": [[10.264, 2.8, 5.756], [2.263, 7.018, 7.3], [3.494, 7.131, 11.427], [7.766, 3.282, 16.549], [4.995, 6.782, 15.322], [3.798, 2.827, 8.545], [10.419, 5.594, 7.796], [8.931, 3.667, 6.265], [3.517, 6.931, 6.297], [7.831, 8.805, 15.385], [4.42, 0.954, 10.418], [3.808, 2.457, 10.132], [7.247, 3.605, 11.488], [5.757, 9.414, 11.117], [2.628, 7.058, 8.881], [5.298, 7.05, 8.121], [6.586, 6.3, 8.714], [8.537, 1.793, 12.669], [7.691, 7.498, 8.778], [9.04, 6.833, 11.012], [1.378, 5.684, 7.117], [1.642, 1.482, 12.109], [4.893, 8.418, 15.156], [9.239, 2.452, 10.234], [0.49, 0.548, 11.295], [4.754, 1.205, 6.604], [3.985, 2.627, 6.941], [7.051, 1.163, 10.402], [2.404, 0.272, 12.876], [5.816, 10.239, 8.575], [1.142, 0.468, 6.386], [5.574, 5.128, 12.748], [9.658, 3.0, 8.826], [7.733, 2.117, 15.442], [2.437, 2.69, 6.393], [0.159, 7.679, 13.174], [10.167, 6.987, 8.572], [10.229, 6.527, 12.09], [4.688, 3.617, 10.805], [4.296, 9.054, 16.494], [7.506, 3.908, 5.479], [1.686, 8.741, 10.835], [5.855, 0.14, 10.129], [3.308, 9.922, 7.696], [1.251, 2.555, 13.268], [5.055, 7.336, 6.534], [0.508, 9.785, 10.276], [9.079, 7.623, 9.61], [6.279, 5.682, 10.176], [10.145, 3.73, 14.963], [9.541, 9.12, 10.081], [5.92, 4.564, 11.298], [1.452, 8.335, 6.792], [1.031, 9.946, 8.793], [2.198, 7.174, 10.467], [0.517, 1.156, 15.339], [5.306, 8.948, 6.31], [1.056, 6.211, 11.114], [9.041, 2.988, 17.537], [5.923, 6.235, 5.668], [10.247, 4.506, 8.978], [1.723, 9.815, 7.371], [6.281, 4.722, 6.24], [6.855, 5.044, 7.729], [4.933, 3.802, 6.312], [8.547, 2.899, 7.648], [9.44, 5.187, 6.575], [0.447, 2.175, 8.241], [0.943, 2.064, 6.672], [4.836, 10.209, 7.269], [0.895, 2.708, 14.916], [8.011, 2.144, 11.228], [6.566, 3.361, 17.622], [0.936, 7.991, 17.968], [0.633, 6.279, 24.458], [0.628, 8.721, 24.52], [9.383, 2.333, 24.097], [2.379, 6.328, 22.499], [4.129, 6.278, 24.456], [2.38, 1.081, 22.515], [2.379, 7.574, 24.088], [4.48, 3.83, 19.025], [0.65, 5.946, 17.241], [9.38, 9.053, 22.706], [8.979, 9.737, 14.691], [5.882, 2.333, 24.097], [4.077, 10.302, 20.917], [5.656, 0.953, 20.386], [9.064, 5.352, 18.875], [2.478, 6.185, 20.247], [5.877, 6.332, 22.499], [9.126, 2.898, 20.232], [0.632, 4.915, 22.981], [2.38, 3.799, 22.7], [7.631, 8.721, 24.521], [0.631, 3.477, 24.516], [7.61, 0.07, 20.734], [9.38, 7.577, 24.09], [2.477, 4.549, 18.863], [7.7, 9.533, 16.842], [6.115, 7.704, 18.359], [7.743, 4.676, 15.707], [6.104, 2.857, 20.116], [9.466, 6.665, 20.308], [4.13, 10.167, 22.997], [0.653, 8.452, 16.037], [9.383, 6.329, 22.502], [2.312, 0.609, 20.119], [7.632, 10.169, 23.0], [5.882, 3.803, 22.702], [7.632, 1.035, 24.474], [2.381, 2.33, 24.098], [0.63, 10.167, 22.998], [9.384, 3.799, 22.698], [7.634, 4.915, 22.979], [0.634, 1.034, 24.474], [4.128, 8.719, 24.518], [7.681, 9.188, 18.881], [4.132, 1.033, 24.473], [6.047, 5.28, 18.996], [4.186, 4.984, 20.78], [0.918, 7.45, 20.017], [4.398, 4.688, 17.113], [5.882, 9.057, 22.71], [7.634, 3.478, 24.512], [5.881, 1.085, 22.515], [5.88, 7.575, 24.088], [0.624, 5.106, 20.789], [7.68, 3.909, 19.376], [0.612, 10.276, 20.928], [4.13, 4.915, 22.981], [2.379, 9.054, 22.707], [7.616, 5.243, 20.948], [9.381, 1.08, 22.516], [7.674, 7.803, 20.479], [7.629, 6.28, 24.452], [9.455, 8.056, 18.647], [4.239, 8.755, 18.476], [3.832, 1.933, 19.466], [9.048, 0.251, 18.611], [4.13, 3.476, 24.514], [9.596, 1.006, 20.359], [2.529, 5.216, 16.674], [5.989, 6.657, 20.416], [8.216, 7.251, 15.576], [1.948, 3.361, 15.99], [6.35, 8.972, 14.695], [3.794, 9.357, 11.897], [8.335, 3.669, 13.714], [0.62, 9.601, 14.24], [4.152, 7.56, 20.237], [3.894, 8.478, 13.856], [9.127, 0.76, 16.466], [2.161, 5.903, 14.84], [6.318, 5.955, 16.848], [9.656, 5.367, 13.037], [2.841, 7.076, 18.065], [0.874, 1.844, 19.452], [0.303, 3.877, 18.866], [2.389, 2.321, 10.914], [10.235, 6.249, 15.152], [2.34, 9.654, 18.691], [5.765, 10.182, 18.842], [3.821, 6.214, 13.474]]}, "structure_after_r2SCAN": {"cell_angstrom": [10.5, 10.5, 30.0], "elements": "O Si O Si O O Si Si O Si O Si O O O O Si O O O O Si Si O O O Si O O O O O Si O O O O Si O O O O Si O O Si Si Si O O O Si O O Si O O O O O O Si Si O O O O O Si Si Si Si O Hf O O Hf O O O Hf Hf O O O Hf O Hf O Hf O O Hf O O O O Hf O O O O O Hf Hf O O Hf Hf O O Hf Hf O Hf O O Hf O O O O O O O O Hf O Hf O Hf O O O O O O Hf O O O Hf Hf Hf O O O Y Gd Gd O O Y O Y O O O Y O Y O O Y", "tags": "00111000011111000101011110011001010101110110101111110011011000000000001111222222211212111121222212111111212122222222212111122221112212121111211111111111111111111111", "positions_angstrom": [[10.264, 2.8, 5.756], [2.263, 7.018, 7.3], [3.492, 6.938, 11.406], [6.991, 1.966, 16.222], [4.702, 6.112, 15.252], [3.798, 2.827, 8.545], [10.419, 5.594, 7.796], [8.931, 3.667, 6.265], [3.517, 6.931, 6.297], [7.808, 7.762, 15.084], [4.684, 1.18, 10.453], [3.802, 2.507, 10.155], [7.073, 3.396, 11.159], [5.647, 9.34, 11.068], [2.628, 7.058, 8.881], [5.298, 7.05, 8.121], [6.586, 6.3, 8.714], [8.439, 1.878, 12.691], [7.691, 7.498, 8.778], [9.09, 6.728, 10.984], [1.378, 5.684, 7.117], [1.66, 1.296, 12.133], [4.783, 7.763, 15.163], [9.281, 2.428, 10.235], [0.499, 0.425, 11.304], [4.754, 1.205, 6.604], [3.985, 2.627, 6.941], [7.317, 0.808, 10.415], [2.478, 0.073, 12.824], [5.816, 10.239, 8.575], [1.142, 0.468, 6.386], [5.8, 4.998, 12.735], [9.658, 3.0, 8.826], [7.134, 0.746, 15.229], [2.437, 2.69, 6.393], [0.428, 7.22, 13.071], [10.167, 6.987, 8.572], [10.324, 6.218, 11.93], [4.436, 3.855, 10.838], [4.404, 8.37, 16.564], [7.506, 3.908, 5.479], [1.668, 8.604, 10.838], [5.898, 0.103, 10.14], [3.308, 9.922, 7.696], [1.16, 2.268, 13.327], [5.055, 7.336, 6.534], [0.527, 9.69, 10.27], [9.079, 7.586, 9.619], [6.28, 5.7, 10.174], [9.847, 3.412, 14.902], [9.546, 9.064, 10.096], [5.902, 4.514, 11.205], [1.452, 8.335, 6.792], [1.031, 9.946, 8.793], [2.211, 7.065, 10.44], [0.119, 0.695, 15.118], [5.306, 8.948, 6.31], [1.101, 5.987, 10.898], [8.423, 1.94, 17.131], [5.923, 6.235, 5.668], [10.247, 4.506, 8.978], [1.723, 9.815, 7.371], [6.281, 4.722, 6.24], [6.855, 5.044, 7.729], [4.933, 3.802, 6.312], [8.547, 2.899, 7.648], [9.44, 5.187, 6.575], [0.447, 2.175, 8.241], [0.943, 2.064, 6.672], [4.836, 10.209, 7.269], [0.526, 2.287, 14.885], [8.032, 2.036, 11.176], [5.949, 1.849, 17.436], [1.031, 7.235, 17.871], [0.759, 5.198, 24.11], [0.754, 7.64, 24.171], [9.508, 1.252, 23.749], [2.504, 5.247, 22.151], [4.254, 5.197, 24.108], [2.505, -0.0, 22.167], [2.504, 6.493, 23.74], [4.58, 2.811, 18.663], [0.757, 5.38, 16.995], [9.505, 7.972, 22.358], [8.953, 8.734, 14.434], [6.007, 1.252, 23.749], [4.22, 9.195, 20.505], [5.787, 0.028, 20.09], [9.216, 4.293, 18.517], [2.593, 5.2, 19.977], [6.002, 5.251, 22.15], [9.24, 1.878, 19.778], [0.758, 3.834, 22.633], [2.505, 2.718, 22.352], [7.756, 7.64, 24.173], [0.756, 2.396, 24.168], [7.759, -0.98, 20.467], [9.505, 6.496, 23.742], [2.564, 3.652, 18.552], [7.762, 8.288, 16.622], [6.116, 6.741, 18.27], [6.87, 3.414, 15.484], [6.277, 1.9, 19.901], [9.562, 5.569, 19.994], [4.256, 9.086, 22.649], [0.719, 7.876, 15.942], [9.508, 5.248, 22.154], [2.408, -0.291, 19.962], [7.757, 9.088, 22.652], [6.007, 2.722, 22.354], [7.757, -0.046, 24.126], [2.506, 1.25, 23.749], [0.756, 9.086, 22.65], [9.509, 2.718, 22.35], [7.759, 3.834, 22.631], [0.759, -0.047, 24.126], [4.254, 7.638, 24.17], [7.786, 8.144, 18.697], [4.257, -0.048, 24.125], [6.226, 4.221, 18.541], [4.361, 3.978, 20.431], [1.015, 6.438, 19.804], [4.417, 3.873, 16.826], [6.007, 7.976, 22.362], [7.759, 2.397, 24.164], [6.006, 0.004, 22.167], [6.005, 6.494, 23.74], [0.745, 4.048, 20.459], [7.748, 2.846, 18.944], [0.702, 9.276, 20.607], [4.255, 3.834, 22.632], [2.505, 7.973, 22.358], [7.752, 4.169, 20.582], [9.506, -0.001, 22.168], [7.771, 6.714, 20.222], [7.754, 5.2, 24.104], [9.558, 7.081, 18.48], [4.342, 7.93, 18.554], [3.93, 0.99, 19.359], [9.116, -0.76, 18.303], [4.255, 2.395, 24.165], [9.689, 0.009, 20.034], [2.606, 4.559, 16.544], [6.095, 5.533, 20.091], [8.12, 6.142, 15.094], [1.51, 2.758, 16.135], [6.28, 8.047, 14.525], [3.857, 9.08, 12.08], [8.057, 3.795, 13.605], [0.697, 9.114, 14.204], [4.264, 6.525, 20.102], [3.704, 8.012, 13.943], [8.819, -0.177, 16.199], [2.168, 5.079, 14.619], [6.216, 5.225, 16.56], [9.774, 4.984, 12.77], [2.954, 6.235, 17.921], [0.984, 0.87, 19.176], [0.446, 2.87, 18.48], [2.421, 2.186, 10.969], [10.51, 5.73, 14.944], [2.424, 8.757, 18.543], [5.973, 9.256, 18.594], [3.734, 5.714, 13.3]]}, "run_times": ["melt and quench of 2 cells with the learned potential PET-MAD, 64 runs (164 atoms): 2,762 to 4,802 s each on 4 vCPUs (AMD EPYC, Intel Xeon).", "r²SCAN relaxation in VASP, 128 runs (164 atoms): 996 to 7,577 s each on 16 vCPUs (AMD EPYC, Intel Xeon).", "HSE06 single point in VASP, 4 runs (164 atoms): 1,537 to 2,194 s each on 16 vCPUs (AMD EPYC, Intel Xeon)."]}